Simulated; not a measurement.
{"formula": "RbS2", "space_group": "I-42d", "property": "relaxed structure and formation energy", "method": {"name": "r²SCAN+rVV10", "program": "dft"}, "notes": ["A learned potential took the relaxation's first steps, and DFT finished it. No distortion of lower symmetry was looked for, except any that an order of spins or orbitals brings, so the crystal may be unstable against one.", "The hull is built from a list of measured and predicted phases of these elements, in the same method. Most of those were relaxed by a learned potential and then loosely by DFT, which in a few left the potential's cell as it was.", "A label such as Rb1 counts that element's sites, in the structure's order.", "The formation energy is relative to bcc Rb and orthorhombic S₈.", "Our list of phases has no other structure of this formula, so none was compared.", "The gap in r²SCAN+rVV10 is typically 20 to 30% too narrow, by our tests."], "values": {"formation_energy_eV_per_atom": -0.814, "energy_above_hull_meV_per_atom": 24, "cohesive_energy_eV_per_atom": 3.14, "band_gap_eV": 2.19, "gap_is_direct": true, "least_direct_gap_eV": 2.19, "density_g_per_cm3": 2.66, "volume_Å3_per_atom": 31.1, "magnetic_order": "none", "dimensions_of_bonding": 3, "is_polar": false, "nearest_neighbours_Å": {"S–S": 2.07, "Rb–S": 3.2}, "neighbours": {"Rb1": "8 S (6 at 3.20 to 3.51 and 2 at 4.00 Å) [4 more S at 4.53 to 4.63 Å]", "Rb2": "8 S at 3.40 to 3.54 Å [2 more S at 4.01 Å]", "S1": "1 S at 2.07 Å and 5 Rb (4 at 3.20 to 3.54 and 1 at 4.00 Å)", "S2": "2 S at 2.07 and 2.08 Å (112° apart) and 3 Rb (1 at 3.41, 1 at 3.51 and 1 at 3.53 Å)"}, "lowest_mixture_of_other_formulas": [{"formula": "Rb2S5", "space_group": "P2_12_12_1", "share_of_atoms": 0.583, "formation_energy_eV_per_atom": -0.74, "structure_is_from": "the Materials Project"}, {"formula": "Rb2S3", "space_group": "Cmc2_1", "share_of_atoms": 0.417, "formation_energy_eV_per_atom": -0.976, "structure_is_from": "the Materials Project"}], "energy_above_that_mixture_meV_per_atom": 24}, "structure": {"cell": {"a": 10.79, "c": 12.822}, "sites": [["Rb", "8c", 0, 0, 0.167], ["Rb", "8d", 0.2988, 0.25, 0.125], ["S", "16e", 0.0631, 0.2425, 0.3009], ["S", "16e", 0.111, 0.6552, 0.639]], "relaxed_in": "r²SCAN+rVV10", "before_relaxation": {"source": "a guess, made by putting other elements into another crystal's structure, and relaxing or resizing it with learned potentials", "space_group": "I-42d", "cell": {"a": 10.859, "c": 13.14}, "sites": [["Rb", "8c", 0, 0, 0.1621], ["Rb", "8d", 0.2992, 0.25, 0.125], ["S", "16e", 0.0622, 0.2407, 0.2984], ["S", "16e", 0.1147, 0.6555, 0.6382]]}}, "notes_on_the_results": {"notes": ["The relaxed crystal is itself among the listed phases, one built by analogy with a form of NaS₂.", "No moments survive from a start with parallel spins.", "The band gap is direct, at Γ."], "on_the_method": {"known_error": "On compounds with a large volume per atom in our tests, it missed measured formation enthalpies by 0.06 eV per atom and volumes by 1.7% on average. Its competing phases and elements may have used any of our builds. Put on one zero, their energies agreed within 0.13 meV per atom in nine of ten, but about one magnetic run in fifty ended in another state."}}, "run_times": {"relaxation_and_ground_state": ["The learned potential PET-MAD, first guess at the structure, which DFT may not use (24 atoms): 12 s on 4 vCPUs (AMD EPYC).", "r²SCAN+rVV10 single point (24 atoms, 16 k-points, spin-polarised): 41 s on 4 vCPUs (Intel Xeon).", "r²SCAN+rVV10 single point (24 atoms, 75 k-points): 18 s on 16 vCPUs (Intel Xeon).", "r²SCAN+rVV10 relaxation (24 atoms, 16 k-points, 7 steps): 15 s on 16 vCPUs (Intel Xeon).", "r²SCAN+rVV10 single point with band energies (24 atoms, 16 k-points, bands at 25 k-points): 26 s on 16 vCPUs (Intel Xeon).", "r²SCAN+rVV10 single point with band energies (24 atoms, 16 k-points, bands at 3 k-points): 25 s on 4 vCPUs (Intel Xeon).", "Together these used 21 vCPU-minutes."]}}